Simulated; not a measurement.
{"formula": "Ba2Pd3AuSb4", "space_group": "P-4m2", "property": "optical response and colour of a metal", "method": {"name": "r²SCAN+rVV10", "program": "dft", "known_error": "In our tests on 21 metals, its reflectance near 633 nm missed the measured one by 4 percentage points in the median, but by 19 to 28 in copper, TiN and AuAl₂, and in an earlier test by 38 in VN."}, "notes": ["The spectrum is that of independent particles, without local fields or spin–orbit coupling. The free electrons' damping isn't calculated, but taken as 0.1 eV. The transitions between bands are smeared by 0.1 eV, and their lifetimes, which would smooth peaks and dips, are left out.", "A reflectance is a flat surface's at normal incidence, and the colour is that of its mirror reflection in daylight. They and ε are means over polarisations. The film is free-standing and has that mean ε, and the sunlight is AM1.5G. The sphere is far smaller than the wavelength, and a value for a range is a mean over photon energy.", "The lowest plasmon is taken as the first energy at which ε₁ rises through zero with an ε₂ under 2, or under 5 if that zero is sharp. The strongest peak of energy loss can lie far higher. Over 8 eV ε₁ often grazes zero, so the plasmon can be many eV wide, and another zero could have counted. Its energy hasn't been tested against measurement."], "values": {"unscreened_plasma_energy_of_free_electrons_eV": 4.05, "least_unscreened_plasma_energy_over_polarisations_eV": 2.95, "polarisation_of_plasmon_and_onset": "across c", "lowest_plasmon_eV": 11.96, "interband_onset_eV": null, "reflectance_percent": {"450 nm": 37, "550 nm": 37, "633 nm": 47, "650 nm": 48}, "permittivity_at_633_nm": {"ε1": -2.4, "ε2": 9.2}, "interband_ε2": {"0.5 eV": 55, "0.75 eV": 39, "1 eV": 28, "1.25 eV": 18, "1.5 eV": 11, "2 eV": 8.7, "3 eV": 8.6, "5 eV": 7.6}, "plasmonic_quality_−ε1/ε2_at_633_nm": 0.26, "colour_CIELAB": {"L*": 69, "a*": 7, "b*": 3, "C*": 8}, "sunlight_absorbed_by_an_opaque_piece_percent": 44, "daylight_through_a_10_nm_film_percent": 46, "width_of_hyperbolic_range_eV": 0.0, "absorption_of_a_small_sphere_in_water_um2_per_um3": {"400 to 700 nm": 24, "700 to 1350 nm": 8.6}, "mean_interband_ε2_from_800_to_2500_nm": 28}, "structure": {"cell": {"a": 4.773, "c": 10.787}, "sites": [["Ba", "2g", 0, 0.5, 0.2452], ["Pd", "1a", 0, 0, 0], ["Pd", "2g", 0, 0.5, 0.6197], ["Au", "1b", 0.5, 0.5, 0], ["Sb", "1c", 0.5, 0.5, 0.5], ["Sb", "1d", 0, 0, 0.5], ["Sb", "2g", 0, 0.5, 0.869]], "relaxed_in": "r²SCAN+rVV10", "starting_structure": "a calculated one from the Alexandria database"}, "ground_state": {"method": "r²SCAN+rVV10", "program": "dft", "energy_above_hull_meV_per_atom": 10, "magnetic_order": "none"}, "notes_on_the_results": {"notes": ["The free electrons' plasma energy is 4.05 eV (4.5 across c and 2.9 along c). The plasmon is given for light polarised across c, where the crystal conducts best. That polarisation's ε₁ first rises through zero at 2.31 eV, but with an ε₂ of 9.6 that is too damped to count as a plasmon. The lowest zero that is sharp, or has little loss, is the plasmon at 11.96 eV.", "For light polarised across c, the ε₂ of the transitions between bands is already over 1 at 0.3 eV, the lowest energy that is looked at, so no onset is given. A clear window, in which it stays under 1 just above the plasmon, is looked for only where the plasmon lies under 5 eV.", "At 633 nm, depending on the polarisation, it reflects 49% across c and 44% along c, a contrast of 5 points.", "Between 0.5 and 5 eV, a small sphere of it in water absorbs with its most prominent peak at 2.11 eV, where its cross-section for each volume is 25 μm² per μm³ and ε is −0.45 + 5.6i for the polarisation that absorbs most. By 5 eV that cross-section has risen further, to 53. The sphere's plasmon needs ε₁ near −3.5 and a small ε₂.", "From 5.21 eV to 5.74 eV, ε₁ is negative for one polarisation and positive for another, and that is the widest of several such stretches. But to count as hyperbolic it has to be larger in size than ε₂ in both, and no such range is 0.05 eV wide. Within that stretch it comes nearest at 5.36 eV, where ε is −0.36 + 7.1i across c and 0.62 + 7.2i along c."]}, "run_times": {"this_property": ["r²SCAN+rVV10 single point with independent-particle optics (10 atoms, 256 k-points, 128-point k-mesh for the optics, 172 bands, k·p interpolation between the k-points): 2.2 min on 4 vCPUs (AMD EPYC)."]}}